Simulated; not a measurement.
{"formula": "SrCd2Sb2", "space_group": "P-3m1", "property": "the gap's shift by zero-point motion and by warming, and its slope", "method": {"name": "the gap with temperature, starting from the crystal as relaxed in r²SCAN+rVV10", "program": "VASP 6.6.1; our DFT code; the learned potential PET-OMAD; the learned potential PET-MAD", "settings": {"functional": "r2SCAN"}, "run_in": "r²SCAN", "by_quantity": ["band gap: r²SCAN+rVV10's gap plus its shift to 300 K, by r²SCAN's harmonic phonons, and in part a learned potential's expansion of a structure that it relaxed and DFT didn't", "slope of the gap with temperature, zero-point shift of the gap: r²SCAN's harmonic phonons, and in part a learned potential's expansion of a structure that it relaxed and DFT didn't"], "in_general": "Second-order perturbation theory (Allen, Heine and Cardona, non-adiabatic) shifts the ground state's band edges by PBEsol's or r²SCAN's harmonic phonons, corrected for long polar waves. Thermal expansion comes from a learned potential, which relaxes the crystal itself, and its effect from the ground state's method. Anharmonicity, spin–orbit coupling and excitons are omitted. PBE's zero-point shifts mostly lie within 25% of measured ones (Miglio and others, 2020), and slopes are usually too gentle. A run that names no functional takes r²SCAN where the tool allows that for the crystal, and otherwise PBEsol. In our tests on 15 crystals, r²SCAN's zero-point shifts were 40% over measured ones at the median. PBEsol's shifts are ABINIT's or Quantum ESPRESSO 7.5's, with our own pseudopotentials. r²SCAN's are VASP's, from displaced supercells. Our scripts join the sums and work out α, the expansion, supercells' force constants and, outside ABINIT, the longest waves."}, "values": {"zero-point_shift_of_the_gap_with_r²SCAN's_phonons_in_meV": -23, "shift_of_the_gap_at_300_K_from_the_static_crystal's_with_r²SCAN's_phonons_in_meV": -32, "change_of_the_gap_with_temperature_near_300_K_with_r²SCAN's_phonons_in_meV/K": -0.061, "change_of_the_gap_with_temperature_near_300_K_at_a_fixed_lattice_with_r²SCAN's_phonons_in_meV/K": -0.022, "zero-point_shift_of_the_gap_at_a_fixed_lattice_with_r²SCAN's_phonons_in_meV": -16, "shift_of_the_gap_at_300_K_at_a_fixed_lattice_with_r²SCAN's_phonons_in_meV": -20, "band_gap_at_300_K_with_r²SCAN's_phonons_in_eV": 0.34, "Fröhlich_coupling_α_of_the_more_strongly_coupled_carrier_with_r²SCAN's_phonons": 0.4}, "structure": {"cell": {"a": 4.723, "c": 7.816}, "sites": [["Sr", "1a", 0, 0, 0], ["Cd", "2d", "1/3", "2/3", 0.3691], ["Sb", "2d", "1/3", "2/3", 0.7496]], "relaxed_in": "r²SCAN+rVV10", "starting_structure": "a measured one from the Crystallography Open Database"}, "notes_on_the_results": {"notes": ["The gap with temperature, by the non-adiabatic theory of Allen, Heine and Cardona in VASP, with r²SCAN's electrons and harmonic phonons in the ground state's own cell. Between the ground state's band edges this calculation has a gap of 0.36 eV.", "At a fixed lattice, zero-point motion moves the valence edge (at Γ) by +7 meV and the conduction edge (at a point near k = (0, 0, 0.18)) by −9, and so the gap by −16. At 300 K these are +7, −13 and −20 meV.", "For comparison, the long-range field of polar phonons alone would bind a hole by 7 meV (α = 0.37, with ⟨√m⟩² = 0.24 electron masses), and an electron by 6 meV (α = 0.3, with ⟨√m⟩² = 0.14 electron masses). That is Fröhlich's αħω, with ε∞ = 13.0, ε₀ = 20.4 and a mean polar phonon of 19 meV. The Born charges and ε∞ are by perturbation theory in our DFT code, with r²SCAN.", "The phonons' mean energy is 12 meV. The atoms' root mean square displacements along one axis at 0 and 300 K are, in pm: Sr 4.7 and 12.0; Cd 4.7 and 13.3; Sb 4.1 and 11.2.", "The thermal expansion is by the quasi-harmonic approximation to first order, in the learned potential PET-OMAD, on a structure that the potential relaxed and DFT didn't. Put on the ground state's own cell, it changes the volume by +0.42% at 0 K and +1.80% at 300 K, by which temperature it has changed a by +0.36% and c by +1.08%. In r²SCAN+rVV10 that moves the gap by −7 and −13 meV, with a slope of −0.040 meV/K near 300 K. A second learned potential, PET-MAD, gives its own expansion, likewise of a structure that it relaxed, by which the gap in r²SCAN+rVV10 moves by −11 and −33 meV, with a slope of −0.102 meV/K. Such potentials' expansions are typically 10 to 20% off measurement, and they often err on which axis expands more.", "In all, the gap lies −23 meV from the static crystal's at 0 K, and −32 meV at 300 K. Near 300 K it changes by −0.061 meV/K: −0.022 by vibrations and −0.040 by expansion. With r²SCAN+rVV10's static gap of 0.38 eV, that leaves 0.34 eV at 300 K.", "The phonons were calculated in one supercell, of 90 atoms and with one wave vector for its electrons, and interpolated to a mesh of 20×20×12, with a correction for longer polar waves. Halving that mesh moves the shifts at 0 and 300 K by 10 and 6 meV, and the slope by 0.02 meV/K. The gap is narrower than any on which the supercell's one wave vector has been tested, so that may screen the vibrations wrongly. Spin–orbit coupling is left out, which with Sb can change an edge and its shift."], "on_the_method": {"caveats": ["A second learned potential, PET-MAD, gives its own expansion, likewise of a structure that it relaxed, by which the gap in r²SCAN+rVV10 moves by −11 and −33 meV, with a slope of −0.102 meV/K. Such potentials' expansions are typically 10 to 20% off measurement, and they often err on which axis expands more."]}}, "run_times": {"this_calculation": ["Our DFT code, r²SCAN single point (5 atoms, 288 k-points): 5 s on 4 vCPUs (AMD EPYC).", "Our DFT code, r²SCAN DFPT permittivity and Born charges with their ground state (5 atoms, 288 k-points, 1,125-point k-mesh for the density and further k-points of its own for the field's response): 60 s on 16 vCPUs (AMD EPYC).", "The learned potential PET-OMAD, relaxation, and quasi-harmonic phonons in supercells (5-atom unit cell): 40 s on 4 vCPUs (AMD EPYC).", "Our DFT code, r²SCAN+rVV10 single point, 7 runs (5 atoms, 288 k-points): 4 to 5 s each on 4 vCPUs (AMD EPYC), summing to 29 s.", "Our DFT code, r²SCAN+rVV10 single point with band energies, 9 runs (5 atoms, 196 k-points): from 4 s (bands at 26 k-points) to 6 s (bands at 1 k-point) on 4 vCPUs, summing to 44 s.", "The learned potential PET-MAD, relaxation, and quasi-harmonic phonons in supercells (5-atom unit cell): 40 s on 4 vCPUs (AMD EPYC)."]}}